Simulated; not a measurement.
{"formula": "Ca2PtInO6", "space_group": "P2_1/c", "property": "magnetic ground state among collinear orders", "method": {"name": "r²SCAN", "program": "dft", "known_error": "On oxides and halides that come out as metals without a U in our tests, it told rightly whether a magnet has a net moment or is an antiferromagnet in 25 of 44, and gave moments to 32 of 38 that have no magnetic order. Its competing phases and elements may have used any of our builds. Put on one zero, their energies agreed within 0.13 meV per atom in nine of ten, but about one magnetic run in fifty ended in another state."}, "notes": ["The moments are spins alone, and a site's is that within a sphere whose radius is about 0.4 of its atom's shortest bond.", "A label such as O1 counts that element's sites, in the structure's order.", "The values with spin–orbit coupling rest on a further run, with no atom moved and the spins started along c. All the others leave it out.", "Without a U, r²SCAN can turn an insulating oxide or halide with moments into a metal.", "r²SCAN can give a metal moments that are too large, or that the real one lacks, and can choose the wrong order."], "caution": "Some of these results are doubtful; see the notes after them.", "values": {"magnetic_order": "ferromagnetic", "kind_of_order_is_decided_in_this_method": false, "net_moment_μB_per_formula_unit": 0.89, "magnetisation_T": 0.085, "site_moments_μB": {"Pt": 0.28, "O1": 0.1, "O2": 0.08, "O3": 0.07}, "spin_polarisation_at_fermi_level_percent": -55, "with_spin_orbit": {"sizes_of_spin_moments_μB": {"Pt": 0.0}, "net_spin_moment_μB_per_formula_unit": 0.0}, "without_it_on_the_same_k_points": {"sizes_of_spin_moments_μB": {"Pt": 0.29}, "net_spin_moment_μB_per_formula_unit": 0.92}, "list_of_orders": [{"order": "parallel spins", "energy_meV_per_magnetic_atom": 0}, {"order": "spins opposed in all of the Pt–Pt pairs at 5.48 Å, none at 5.56 Å and none at 5.70 Å", "energy_meV_per_magnetic_atom": 0.0}, {"order": "spins opposed in all of the Pt–Pt pairs at 5.48 Å, half at 5.56 Å and none at 5.70 Å", "energy_meV_per_magnetic_atom": 2.8}, {"order": "spins opposed in none of the Pt–Pt pairs at 5.48 Å, half at 5.56 Å and none at 5.70 Å", "energy_meV_per_magnetic_atom": 3.3}]}, "structure": {"cell": {"a": 5.479, "b": 5.702, "c": 9.538, "beta": 124.68}, "sites": [["Ca", "4e", 0.233, 0.0617, 0.75], ["Pt", "2a", 0, 0, 0], ["In", "2d", 0.5, 0, 0.5], ["O", "4e", 0.1217, 0.2087, 0.4407], ["O", "4e", 0.2391, 0.6892, 0.444], ["O", "4e", 0.3495, 0.0417, 0.239]], "relaxed_in": "r²SCAN", "starting_structure": "a calculated one from the Alexandria database"}, "ground_state": {"method": "r²SCAN", "program": "dft", "energy_above_hull_meV_per_atom": 52}, "notes_on_the_results": {"notes": ["By their coarse meshes of k-points, the list's energies can be several meV off.", "The polarisation is averaged over about 0.1 eV, and is negative since it favours the minority spin.", "The magnetic order is undecided, since the lowest states are too close to rank with confidence. One of them has opposed spins and no net moment, and the values are for another.", "This is the lowest state found from nine collinear starts. The list's distances and energies, per Pt, are from rougher runs with fewer k-points, on the structure relaxed from parallel spins. With the full k-points, and relaxed only where that promised a gain, the best other state lies 0.5 meV per Pt higher. The list leaves out further states, from +4.2 up.", "It isn't a half-metal: the majority spin has a gap of 2.16 eV, but the Fermi level lies 0.07 eV below it.", "Its states at the Fermi level have no value with spin–orbit coupling, since the ground state and the further runs with it and without it don't all have the same net moment, which may or may not be the coupling's doing.", "The moments vanish in a run with spin–orbit coupling, so the magnetic order that is given may exist only without it."]}}